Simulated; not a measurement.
{"formula": "Ca2ScSbO6", "space_group": "P2_1/m", "property": "Bader charges", "method": {"name": "r²SCAN, with Bader's analysis of the density", "program": "our DFT code", "known_error": "In our tests on over 100 crystals, our DFT code's and VASP's mean charges of an element differed by 0.01 e in the median, and by about 0.3 e at most, in perchlorates, where our DFT code's match a calculation with all the electrons."}, "notes": ["A Bader charge is not an oxidation state: in a salt it's usually smaller, and in an alloy it also counts how the atoms share the space.", "Our own script averages the atoms' charges, and gives any maximum of the density on a bond between two like atoms of a non-metal or metalloid to those atoms.", "The values leave out spin–orbit coupling.", "The remaining notes are on the crystal's structure and ground state.", "The gap in r²SCAN is typically 20 to 30% too narrow, by our tests."], "caution": "The crystal's structure or ground state is in some doubt; see the notes after the results.", "structure": {"cell": {"a": 5.497, "b": 7.847, "c": 5.662, "beta": 89.98}, "sites": [["Ca", "2e", 0.0175, 0.25, 0.5605], ["Ca", "2e", 0.4971, 0.25, 0.0439], ["Sc", "2a", 0, 0, 0], ["Sb", "2d", 0.5, 0, 0.5], ["O", "2e", 0.6037, 0.25, 0.4657], ["O", "2e", 0.906, 0.25, 0.9635], ["O", "4f", 0.2123, 0.0514, 0.3081], ["O", "4f", 0.3113, 0.0507, 0.7865]], "relaxed_in": "r²SCAN", "starting_structure": "a calculated one from the Open Quantum Materials Database"}, "values": {"mean_charges_e": {"Ca": 1.6, "Sc": 2.1, "Sb": 3.05, "O": -1.39}, "mean_basin_volumes_Å3": {"Ca": 11.6, "Sc": 8.2, "Sb": 8.8, "O": 13.6}}, "ground_state": {"method": "r²SCAN", "program": "our DFT code", "energy_above_hull_meV_per_atom": 31, "magnetic_order": "none"}, "notes_on_the_results": {"notes": ["The remaining notes are on the crystal's structure and ground state.", "The crystal lies 31 meV per atom above another structure of this formula, one from the Materials Project in space group P2_1/c."]}, "run_times": {"this_property": ["Our DFT code, r²SCAN single point with Bader charges (20 atoms, 150 k-points): 14 s on 16 vCPUs (AMD EPYC)."]}}